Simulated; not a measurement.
{"material": "PtSSe on Mo₀.₂₅W₀.₇₅Se₂", "family": "stacked monolayers of transition-metal dichalcogenides", "design": {"first": "Mo0.25W0.75Se2", "second": "PtSSe"}, "what": "The band offsets of one monolayer on another. The barrier for an electron is the second sheet's conduction edge less the first's, and for a hole the first's valence edge less the second's. Where a sheet's two faces are of different elements, the one named last faces the other sheet. A polar sheet's free structure may be given either way up. No sheet's stability was tested. Structures are Cartesian, in Å.", "method": "Each free sheet is relaxed in r²SCAN+rVV10 within its structure type, after a rough relaxation in PBEsol. Its band edges against the vacuum are HSE06's, with r²SCAN's shift by spin–orbit coupling. A slightly strained common cell, relaxed in r²SCAN+rVV10, adds the dipole that joining makes. It stands for a twisted or incommensurate stack, on which the spacing and binding depend. The sheets' mixing of states and screening of each other are left out, as are excitons, and an alloy is one ordered cell. All is in VASP, without spin polarisation.", "check_against_measurements": {"summary": "Five measured barriers for electrons, all between dichalcogenides of Mo, W or Pt, were missed by 0.07 eV on average, and the difference between two that share a sheet by 0.13 eV, against 0.29 for predicting no change. Three are differences of excitons' energies that neglect their binding, so are probably too small (Baranowski 2017, Catanzaro 2023, Zhao 2024), one is converted from a valence offset (Li 2021, with Goryca 2019's gaps), and the only one from tunnelling spectra was missed by 0.26 eV (Zhang 2025). No polar sheet, no sheet of Zr, Hf or Pd, and no gap or binding energy was checked.", "properties": {"barrier for electrons": {"bar": "missed, with only five measured junctions and four independent changes, where it asks for six of each (their error in a change was 0.13 eV, against 0.29 for predicting none)", "least_change_taken_as_resolved": "0.3 eV"}}, "failed": {"barrier for holes": "an error in a change of 1.12 eV, against a bar of 0.35 and 1.07 for predicting no change, mostly through three doubtful measurements among nine"}}, "caution": "Some of these results are doubtful; see the notes after them.", "first": {"name": "Mo0.25W0.75Se2", "formula": "MoW3Se8", "structure_type": "trigonal prisms, with the metals ordered in a 2×2 cell", "edges_against_the_facing_vacuum_eV": {"r2SCAN": {"valence": -5.37, "conduction": -3.743}, "HSE06": {"valence": -5.562, "conduction": -3.591}, "HSE06_with_spin_orbit_shift": {"valence": -5.36, "conduction": -3.618}}, "edges_in_this_cell's_zone": ["K", "K"], "gap_eV": 1.741, "least_direct_gap_eV": 1.741, "vacuum_rise_from_far_to_facing_side_eV": -0.0, "before_relaxing": {"symbols": ["Se", "Mo", "Se", "Se", "W", "Se", "Se", "W", "Se", "Se", "W", "Se"], "cell": [[6.7072, 0.0, 0.0], [-3.3536, 5.808606, 0.0], [0.0, 0.0, 17.349461]], "positions": [[-0.0, 1.936202, 7.0], [0.0, 0.0, 8.674731], [-0.0, 1.936202, 10.349461], [-1.6768, 4.840505, 7.0], [-1.6768, 2.904303, 8.674731], [-1.6768, 4.840505, 10.349461], [3.3536, 1.936202, 7.0], [3.3536, 0.0, 8.674731], [3.3536, 1.936202, 10.349461], [1.6768, 4.840505, 7.0], [1.6768, 2.904303, 8.674731], [1.6768, 4.840505, 10.349461]]}, "relaxed": {"symbols": ["Se", "Mo", "Se", "Se", "W", "Se", "Se", "W", "Se", "Se", "W", "Se"], "cell": [[6.612208, 0.0, 0.0], [-3.306104, 5.72634, 0.0], [0.0, 0.0, 17.330514]], "positions": [[-0.0, 1.909514, 7.0], [-0.0, 0.0, 8.665257], [-0.0, 1.909514, 10.330514], [-1.652416, 4.771583, 7.0], [-1.647469, 2.866394, 8.665257], [-1.652416, 4.771583, 10.330514], [3.306104, 1.90878, 7.003111], [-0.0, 5.719893, 8.665257], [3.306104, 1.90878, 10.327403], [1.652416, 4.771583, 7.0], [1.647469, 2.866394, 8.665257], [1.652416, 4.771583, 10.330514]]}}, "second": {"name": "PtSSe", "formula": "PtSeS", "structure_type": "octahedra, like CdI₂", "edges_against_the_facing_vacuum_eV": {"r2SCAN": {"valence": -5.9, "conduction": -4.115}, "HSE06": {"valence": -6.179, "conduction": -3.911}, "HSE06_with_spin_orbit_shift": {"valence": -6.042, "conduction": -3.931}}, "edges_in_this_cell's_zone": ["Γ", "0.45 Å⁻¹ from Γ"], "gap_eV": 2.111, "least_direct_gap_eV": 2.29, "vacuum_rise_from_far_to_facing_side_eV": -0.744, "before_relaxing": {"symbols": ["S", "Pt", "Se"], "cell": [[3.4463, 0.0, 0.0], [-1.72315, 2.984583, 0.0], [0.0, 0.0, 16.970596]], "positions": [[-0.0, 1.989722, 7.0], [0.0, 0.0, 8.359818], [1.72315, 0.994861, 9.970596]]}, "relaxed": {"symbols": ["S", "Pt", "Se"], "cell": [[3.606292, 0.0, 0.0], [-1.803146, 3.12314, 0.0], [0.0, 0.0, 16.576884]], "positions": [[-0.0, 2.082093, 7.0], [-0.0, 0.0, 8.224162], [1.803146, 1.041047, 9.576884]]}}, "alignment": "type II, with electrons in PtSSe and holes in Mo₀.₂₅W₀.₇₅Se₂, 1.48 eV apart", "barriers_from_first_into_second_eV": {"electron": -0.266, "hole": 0.636}, "stack": {"principal_strains": [[-0.0083, -0.0083], [0.0086, 0.0086]], "spacing_A": 3.551, "rigid_binding_meV_per_A2": 16.0, "rise_of_second_sheet_by_the_dipole_eV": 0.046, "before_relaxing": {"symbols": ["Se", "Mo", "Se", "Se", "W", "Se", "Se", "W", "Se", "Se", "W", "Se", "Se", "Mo", "Se", "Se", "W", "Se", "Se", "W", "Se", "Se", "W", "Se", "Se", "Mo", "Se", "Se", "W", "Se", "Se", "W", "Se", "Se", "W", "Se", "Se", "Mo", "Se", "Se", "W", "Se", "Se", "W", "Se", "Se", "W", "Se", "S", "Pt", "Se", "S", "Pt", "Se", "S", "Pt", "Se", "S", "Pt", "Se", "S", "Pt", "Se", "S", "Pt", "Se", "S", "Pt", "Se", "S", "Pt", "Se", "S", "Pt", "Se", "S", "Pt", "Se", "S", "Pt", "Se", "S", "Pt", "Se", "S", "Pt", "Se"], "cell": [[13.114012, 0.0, 0.0], [-6.557007, 11.357067, 0.0], [0.0, 0.0, 23.183398]], "positions": [[-0.0, 1.893572, 7.0], [0.0, 0.0, 8.665257], [-0.0, 1.893572, 10.330514], [-1.638621, 4.731747, 7.0], [-1.633715, 2.842464, 8.665257], [-1.638621, 4.731747, 10.330514], [3.278503, 1.892845, 7.003111], [-0.0, 5.67214, 8.665257], [3.278503, 1.892845, 10.327403], [1.63862, 4.731747, 7.0], [1.633715, 2.842464, 8.665257], [1.63862, 4.731747, 10.330514], [-3.278503, 7.572106, 7.0], [-3.278503, 5.678534, 8.665257], [-3.278503, 7.572106, 10.330514], [-4.917124, 10.410281, 7.0], [-4.912219, 8.520997, 8.665257], [-4.917124, 10.410281, 10.330514], [-1e-06, 7.571378, 7.003111], [-3.278504, 11.350674, 8.665257], [-1e-06, 7.571378, 10.327403], [-1.639883, 10.410281, 7.0], [-1.644788, 8.520997, 8.665257], [-1.639883, 10.410281, 10.330514], [6.557006, 1.893572, 7.0], [6.557006, 0.0, 8.665257], [6.557006, 1.893572, 10.330514], [4.918385, 4.731747, 7.0], [4.92329, 2.842464, 8.665257], [4.918385, 4.731747, 10.330514], [9.835509, 1.892845, 7.003111], [6.557005, 5.67214, 8.665257], [9.835509, 1.892845, 10.327403], [8.195626, 4.731747, 7.0], [8.190721, 2.842464, 8.665257], [8.195626, 4.731747, 10.330514], [3.278502, 7.572106, 7.0], [3.278502, 5.678534, 8.665257], [3.278502, 7.572106, 10.330514], [1.639881, 10.410281, 7.0], [1.644787, 8.520997, 8.665257], [1.639881, 10.410281, 10.330514], [6.557005, 7.571378, 7.003111], [3.278502, 11.350674, 8.665257], [6.557005, 7.571378, 10.327403], [4.917123, 10.410281, 7.0], [4.912217, 8.520997, 8.665257], [4.917123, 10.410281, 10.330514], [9.388931, 1.334828, 16.183398], [10.902086, 2.790862, 14.959236], [8.884546, 3.373275, 13.606514], [6.867006, 3.955689, 16.183398], [8.380161, 5.411723, 14.959236], [6.36262, 5.994137, 13.606514], [5.858236, 0.461207, 16.183398], [7.371391, 1.917241, 14.959236], [5.35385, 2.499655, 13.606514], [4.34508, 6.576551, 16.183398], [5.858235, 8.032585, 14.959236], [3.840695, 8.614998, 13.606514], [3.33631, 3.082069, 16.183398], [4.849465, 4.538103, 14.959236], [2.831925, 5.120516, 13.606514], [-4.229466, 10.944654, 16.183398], [3.840695, 1.043621, 14.959236], [1.823155, 1.626034, 13.606514], [1.823155, 9.197413, 16.183398], [3.33631, 10.653447, 14.959236], [1.318769, 11.23586, 13.606514], [0.814385, 5.70293, 16.183398], [2.32754, 7.158964, 14.959236], [0.309999, 7.741378, 13.606514], [-0.194385, 2.208448, 16.183398], [1.31877, 3.664482, 14.959236], [-0.698771, 4.246896, 13.606514], [5.35385, 10.071033, 16.183398], [0.31, 0.17, 14.959236], [11.406471, 0.752413, 13.606514], [-1.707541, 8.323792, 16.183398], [-0.194386, 9.779826, 14.959236], [-2.211926, 10.362239, 13.606514], [10.397701, 4.82931, 16.183398], [-1.203156, 6.285344, 14.959236], [-3.220696, 6.867757, 13.606514], [7.875776, 7.450171, 16.183398], [-3.725081, 8.906205, 14.959236], [7.37139, 9.488619, 13.606514]]}, "relaxed": {"symbols": ["Se", "Mo", "Se", "Se", "W", "Se", "Se", "W", "Se", "Se", "W", "Se", "Se", "Mo", "Se", "Se", "W", "Se", "Se", "W", "Se", "Se", "W", "Se", "Se", "Mo", "Se", "Se", "W", "Se", "Se", "W", "Se", "Se", "W", "Se", "Se", "Mo", "Se", "Se", "W", "Se", "Se", "W", "Se", "Se", "W", "Se", "S", "Pt", "Se", "S", "Pt", "Se", "S", "Pt", "Se", "S", "Pt", "Se", "S", "Pt", "Se", "S", "Pt", "Se", "S", "Pt", "Se", "S", "Pt", "Se", "S", "Pt", "Se", "S", "Pt", "Se", "S", "Pt", "Se", "S", "Pt", "Se", "S", "Pt", "Se"], "cell": [[13.114012, 0.0, 0.0], [-6.557007, 11.357067, 0.0], [0.0, 0.0, 23.452579]], "positions": [[-0.000183, 1.89283, 7.002902], [-0.000144, 0.000439, 8.679952], [-0.000402, 1.893757, 10.358306], [-1.639952, 4.731572, 7.001459], [-1.633737, 2.842866, 8.679508], [-1.643226, 4.734923, 10.352997], [3.278721, 1.893325, 7.0066], [-0.001525, 5.670261, 8.67527], [3.281538, 1.893036, 10.352751], [1.639253, 4.731293, 7.001976], [1.633121, 2.841936, 8.679475], [1.636236, 4.7311, 10.355354], [-3.279562, 7.571663, 7.000404], [-3.280065, 5.679849, 8.676867], [-3.278784, 7.575967, 10.349054], [-4.918125, 10.41135, 7.001929], [-4.913039, 8.523267, 8.677195], [-4.914844, 10.412902, 10.354851], [5.1e-05, 7.570778, 7.003492], [-3.277405, 11.351089, 8.676987], [-0.002507, 7.570234, 10.341281], [-1.639115, 10.411548, 7.0], [-1.645439, 8.522056, 8.672802], [-1.634711, 10.410968, 10.347399], [6.557469, 1.89359, 7.002271], [6.559263, 0.00023, 8.675674], [6.559854, 1.892043, 10.356511], [4.917853, 4.731948, 7.003121], [4.925017, 2.842786, 8.679769], [4.917659, 4.731327, 10.360142], [9.835592, 1.892945, 7.006876], [6.556174, 5.672247, 8.680141], [9.83507, 1.892631, 10.353505], [8.195556, 4.732243, 7.002622], [8.190959, 2.843634, 8.679573], [8.195017, 4.734825, 10.357903], [3.278983, 7.570693, 7.001775], [3.277786, 5.676793, 8.678887], [3.276051, 7.567398, 10.354593], [1.640155, 10.410703, 7.000921], [1.645557, 8.519559, 8.674693], [1.640396, 10.406186, 10.351119], [6.556431, 7.571428, 7.006765], [3.27946, 11.34974, 8.678695], [6.556489, 7.572587, 10.353512], [4.917893, 10.410573, 7.002778], [4.910951, 8.520775, 8.679357], [4.917535, 10.408822, 10.357796], [9.389038, 1.336522, 16.451176], [10.901769, 2.790133, 15.238768], [8.883703, 3.373095, 13.902223], [6.865148, 3.955801, 16.452579], [8.379534, 5.410129, 15.240388], [6.362563, 5.992459, 13.901594], [5.857349, 0.461757, 16.452033], [7.370878, 1.918078, 15.241287], [5.35147, 2.50191, 13.90296], [4.345783, 6.576095, 16.451717], [5.858944, 8.032263, 15.240117], [3.842211, 8.616785, 13.903222], [3.339326, 3.08231, 16.451808], [4.849186, 4.538308, 15.239856], [2.835521, 5.121543, 13.903778], [-4.230078, 10.945363, 16.451995], [3.84017, 1.043992, 15.24126], [1.823279, 1.625975, 13.902848], [1.824, 9.197086, 16.450805], [3.337044, 10.654189, 15.238986], [1.31648, 11.241059, 13.90702], [0.814848, 5.703041, 16.451559], [2.329698, 7.159336, 15.241609], [0.31258, 7.742502, 13.911064], [-0.194092, 2.206704, 16.450583], [1.319352, 3.664891, 15.241128], [-0.694454, 4.24532, 13.905386], [5.352708, 10.070844, 16.450509], [0.31048, 0.170193, 15.237789], [11.40665, 0.753263, 13.901766], [-1.706514, 8.323728, 16.452083], [-0.194087, 9.780446, 15.241727], [-2.21623, 10.361719, 13.909298], [-2.716558, 4.828589, 16.451585], [-1.203223, 6.284327, 15.241694], [-3.221037, 6.863301, 13.908446], [7.875371, 7.44813, 16.45165], [-3.726114, 8.905672, 15.241876], [7.369134, 9.485072, 13.903618]]}}, "notes_on_the_results": {"warnings": ["One barrier is too near zero for this method to settle the type of alignment."]}, "run_times": ["r²SCAN+rVV10 relaxation of a free sheet in VASP, on 5×5 k-points (12 atoms): 1,247 s on 16 vCPUs (Intel Xeon).", "r²SCAN and HSE06 bands of a free sheet in VASP, on 6×6 k-points (12 atoms): 261 s on 60 vCPUs (Intel Xeon).", "r²SCAN bands of a free sheet with spin–orbit coupling in VASP, on 6×6 k-points (12 atoms): 199 s on 60 vCPUs (Intel Xeon).", "r²SCAN+rVV10 relaxation of a free sheet in VASP, on 9×9 k-points (3 atoms): 334 s on 16 vCPUs (Intel Xeon).", "r²SCAN and HSE06 bands of a free sheet in VASP, on 18×18 k-points (3 atoms): 274 s on 16 vCPUs (AMD EPYC).", "r²SCAN bands of a free sheet with spin–orbit coupling in VASP, on 36×36 k-points (3 atoms): 374 s on 16 vCPUs (Intel Xeon).", "r²SCAN+rVV10 search for the stack's spacing in VASP, on 2×2 k-points (87 atoms): 16,508 s on 60 vCPUs (AMD EPYC).", "r²SCAN+rVV10 relaxation of the stack in VASP, on 2×2 k-points (87 atoms): 11,523 s on 60 vCPUs (AMD EPYC).", "r²SCAN+rVV10 energy and dipole of the stack in VASP, on 2×2 k-points (87 atoms): 1,496 s on 60 vCPUs (AMD EPYC).", "r²SCAN+rVV10 energy and dipole of the stack's lower sheet in VASP, on 2×2 k-points (48 atoms): 4,556 s on 60 vCPUs (AMD EPYC).", "r²SCAN+rVV10 energy and dipole of the stack's upper sheet in VASP, on 2×2 k-points (39 atoms): 577 s on 60 vCPUs (AMD EPYC)."]}